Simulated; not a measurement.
{"material": "amorphous Co₈₈B₁₂", "nominal_atomic_percent": {"B": 12.0, "Co": 88.0}, "how_its_cells_were_made": "The learned potential PET-OMat-S 1.0 cooled 4 melts of about 100 atoms (starting temperature 2600 K) at 71 to 73 K/ps, with its pressure corrected to DFT's, to 45% of their starting temperature, and then to 300 K in a few ps. VASP, in r²SCAN at one k-point, with collinear spin from a ferromagnetic start, then relaxed each glass's atoms and volume at 0 K. So fast a quench leaves more disorder than a real glass has, and the composition may really crystallise or unmix.", "cell": "Number 4 of 4. One cell's values scatter about the glass's.", "atoms_in_the_cell": {"B": 12, "Co": 88}, "structure": {"method": "A learned potential's quench, relaxed in r²SCAN by VASP.", "cubic_cell_side_angstrom": 10.082, "positions_angstrom": {"B": [[3.86, 2.55, 8.37], [7.26, 7.46, 3.26], [0.94, 2.48, 5.16], [9.34, 9.47, 4.08], [7.92, 3.42, 8.84], [0.93, 2.28, 9.62], [6.56, 3.94, 2.66], [6.08, 10.04, 9.23], [5.45, 0.82, 2.19], [2.58, 0.18, 3.6], [2.95, 5.56, 9.12], [8.36, 0.35, 7.25]], "Co": [[2.03, 9.8, 7.57], [8.69, 4.64, 0.13], [8.96, 2.11, 0.21], [9.18, 6.03, 4.09], [8.03, 3.52, 6.88], [4.26, 6.89, 0.28], [4.51, 4.27, 9.78], [6.71, 3.43, 0.47], [5.24, 9.31, 0.96], [3.89, 6.15, 5.74], [8.09, 7.52, 7.63], [3.88, 1.81, 3.78], [1.47, 6.73, 2.89], [6.9, 5.26, 8.34], [6.0, 7.98, 8.92], [1.05, 9.4, 2.64], [6.41, 6.13, 0.25], [5.8, 3.13, 8.07], [0.04, 4.22, 5.94], [1.94, 2.2, 7.07], [8.04, 0.45, 5.15], [2.48, 7.48, 8.77], [0.88, 1.16, 1.11], [9.22, 5.45, 8.01], [6.9, 9.52, 3.17], [5.59, 0.36, 5.1], [4.56, 6.25, 8.08], [2.88, 2.85, 1.05], [3.91, 9.28, 9.25], [5.51, 7.43, 2.33], [9.16, 2.35, 4.33], [6.6, 2.31, 5.7], [7.55, 5.73, 2.19], [4.19, 8.47, 6.93], [3.76, 6.29, 3.4], [9.73, 9.22, 6.54], [1.74, 9.37, 0.04], [1.66, 5.43, 7.33], [6.61, 9.42, 6.95], [9.93, 6.77, 6.32], [7.34, 8.31, 1.07], [4.72, 0.71, 7.62], [3.29, 0.22, 5.6], [10.02, 3.33, 8.33], [4.98, 2.76, 1.94], [0.22, 8.09, 8.55], [8.05, 9.35, 9.01], [3.06, 8.17, 1.76], [0.8, 5.62, 9.58], [3.23, 0.6, 1.56], [6.21, 5.99, 4.25], [8.59, 3.39, 2.23], [1.53, 1.98, 3.2], [8.71, 6.97, 9.95], [3.66, 4.26, 7.32], [9.64, 1.74, 6.57], [0.81, 7.5, 0.83], [7.99, 8.05, 5.06], [5.76, 4.6, 6.24], [7.9, 5.69, 6.04], [2.64, 1.27, 9.27], [5.0, 1.6, 9.93], [4.31, 2.43, 6.1], [9.47, 9.48, 0.66], [5.38, 8.1, 4.75], [2.84, 4.15, 2.95], [5.06, 5.11, 1.91], [1.92, 7.76, 6.51], [2.22, 3.69, 9.08], [2.55, 5.51, 1.08], [0.05, 0.65, 8.66], [9.87, 5.62, 1.84], [6.11, 7.01, 6.6], [5.01, 3.87, 4.15], [0.71, 3.63, 1.12], [0.47, 8.04, 4.57], [4.43, 9.53, 3.23], [2.79, 8.24, 4.37], [6.83, 1.92, 3.33], [7.32, 1.48, 8.52], [0.52, 4.14, 3.57], [9.1, 7.98, 2.6], [7.66, 4.08, 4.39], [7.15, 0.77, 0.93], [8.98, 0.77, 2.61], [1.0, 0.4, 5.01], [1.67, 5.88, 4.96], [2.55, 3.7, 5.21]]}}, "density": {"method": "The volume that VASP's r²SCAN gave after the learned potential's quench.", "known_error": "Against 31 measured amorphous metals it was 3% high on average, and its root-mean-square error in a change was 9%.", "g_per_cm3": 8.61}}